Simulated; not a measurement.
{"formula": "Na3ThBr7", "space_group": "Cm", "property": "spin–orbit splittings at the band edges", "method": {"name": "r²SCAN with spin–orbit coupling", "program": "dft", "known_error": "In our tests on 11 semiconductors with no atom heavier than tellurium, r²SCAN's split-off energies were typically 5% under the measured ones (in Carrier and Wei, arXiv:cond-mat/0403409), while its gaps are usually too narrow, and its spin splittings have had only one test against measurement (Sakano et al., arXiv:1205.3005)."}, "notes": ["The bands, and so the gap, were made self-consistent with spin–orbit coupling, with no atom moved.", "Coordinates of k are in the reciprocal axes of the conventional cell.", "The remaining notes are on the crystal's structure and ground state.", "The gap of a halide in r²SCAN+rVV10 is typically 25 to 35% too narrow, by our tests.", "With spin–orbit coupling a gap in r²SCAN+rVV10 is usually too narrow, so it needn't be nearer the real one than the gap without."], "values": {"r²SCAN_gap_without_the_coupling_eV": 3.95, "r²SCAN_gap_with_the_coupling_eV": 3.8, "valence_top_at": "Γ", "conduction_bottom_at": "near k = (0.67, 0, 0)", "valence_spin_splitting_meV": 0, "valence_spin_splitting_coefficient_α_eV_Å": 0.06, "conduction_spin_splitting_meV": 8, "conduction_spin_splitting_coefficient_α_eV_Å": "under 0.05"}, "structure": {"cell": {"a": 12.18, "b": 8.691, "c": 7.85, "beta": 118.16}, "sites": [["Na", "2a", 0, 0, 0], ["Na", "4b", 0.0196, 0.2814, 0.4563], ["Th", "2a", 0.6192, 0, 0.0397], ["Br", "2a", 0.4168, 0, 0.1426], ["Br", "2a", 0.7043, 0, 0.7455], ["Br", "2a", 0.8989, 0, 0.2672], ["Br", "4b", 0.1828, 0.2274, 0.2807], ["Br", "4b", 0.4576, 0.2274, 0.765]], "relaxed_in": "r²SCAN+rVV10", "starting_structure": "a calculated one from the Alexandria database"}, "ground_state": {"method": "r²SCAN+rVV10", "program": "dft", "energy_above_hull_meV_per_atom": 57, "magnetic_order": "none"}, "notes_on_the_results": {"notes": ["Without the coupling, neither edge is a threefold level that lies clear of the other bands, so no split-off energy is given.", "Spins at the valence edge: the band's two branches lie within 1 meV of each other. Near Γ they part by 2αk, with a linear coefficient α of 0.06 eV Å roughly across [2 0 3] and next to nothing along it. The spins circle round the point at right angles to k, in Rashba's pattern. Their component along any one axis makes up at most 54% of their squared length, with each direction of k weighted by its splitting squared. But the spin–orbit field that splits the branches keeps less to one axis than the spins do, since they follow it more fully along some axes than along others. The field's share, which is the largest α² over the sum of α² along α's three principal axes, is 50%, and counts as the overall share. Rashba's pattern makes up 87% of the spins' squared length, with the same weights.", "Spins at the conduction edge: the band's two branches lie 7.7 meV apart. The edge lies 0.195 Å⁻¹ from the zone-boundary point k = (1, 0, 0), where time reversal makes them meet, and 2.0 meV lower than the band there. Near that point they have no splitting that is linear in k, or one with a coefficient under 0.05 eV Å. The fit gives about 0.034, which is too small to be resolved here."]}, "run_times": {"this_property": ["r²SCAN single point, 2 runs (11 atoms): 17 s (3×3×3 k-mesh) and 38 s (5×5×5 k-mesh) on 4 vCPUs (Intel Xeon).", "r²SCAN single point with band energies (11 atoms, 3×3×3 k-mesh, bands at 63 k-points): 14 s on 16 vCPUs (Intel Xeon).", "r²SCAN single point with band energies (11 atoms, 3×3×3 k-mesh, bands at 25 k-points): 26 s on 4 vCPUs (Intel Xeon).", "r²SCAN+SOC single point with band energies (11 atoms, 3×3×3 k-mesh, with a search for the band edges over many further k-points): 47 s on 16 vCPUs (Intel Xeon).", "Together these used 22 vCPU-minutes."]}}